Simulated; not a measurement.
{"formula": "HgH", "space_group": "Fddd", "property": "relaxed structure and formation energy", "method": {"name": "r²SCAN+rVV10", "program": "our DFT code", "known_error": "On layered crystals in our tests, it missed measured formation enthalpies by 0.08 eV per atom and volumes by 1.9% on average. Its competing phases and elements may have used any of our builds. Put on one zero, their energies agreed within 0.13 meV per atom in nine of ten, but about one magnetic run in fifty ended in another state."}, "notes": ["A learned potential took the relaxation's first steps, and DFT finished it. No distortion of lower symmetry was looked for, except any that an order of spins or orbitals brings, so the crystal may be unstable against one.", "The values with spin–orbit coupling rest on a further run, with no atom moved. All the others leave it out. In our tests on six compounds, our DFT code and VASP differed by 0.01 eV per atom on average in the coupling's effect on the formation energy.", "The hull is built from a list of measured and predicted phases of these elements, in the same method. Most of those were relaxed by a learned potential and then loosely by DFT, which in a few left the potential's cell as it was.", "The states at the Fermi level are averaged over about 0.1 eV.", "The formation energy leaves out zero-point energy, which matters with so much hydrogen.", "The formation energy is relative to solid Hg and H₂ molecules.", "Our list of phases has no other structure of this formula, so none was compared."], "values": {"formation_energy_eV_per_atom": 0.089, "energy_above_hull_meV_per_atom": 91, "cohesive_energy_eV_per_atom": 1.45, "band_gap_eV": 0.0, "states_at_fermi_level_per_eV_per_atom": 0.07, "unenhanced_sommerfeld_coefficient_mJ_per_K2_per_mol_of_atoms": 0.17, "density_g_per_cm3": 8.28, "volume_Å3_per_atom": 20.21, "magnetic_order": "none", "formation_energy_with_spin_orbit_eV_per_atom": 0.113, "band_gap_with_spin_orbit_eV": 0.0, "states_at_fermi_level_with_spin_orbit_per_eV_per_atom": 0.08, "dimensions_of_bonding": 2, "is_polar": false, "nearest_neighbours_Å": {"H–H": 0.75, "Hg–Hg": 3.23}, "neighbours": {"Hg": "8 Hg (2 at 3.23, 4 at 3.29 and 2 at 3.31 Å)", "H": "1 H at 0.75 Å"}, "lowest_mixture_of_other_formulas": [{"formula": "H2", "space_group": "I4/mmm", "share_of_atoms": 0.5, "formation_energy_eV_per_atom": -0.004, "structure_is_from": "the Materials Project"}, {"formula": "Hg", "share_of_atoms": 0.5}], "energy_above_that_mixture_meV_per_atom": 91}, "structure": {"origin_choice": 2, "cell": {"a": 3.23, "b": 5.739, "c": 34.9}, "sites": [["Hg", "16g", 0.125, 0.125, 0.2912], ["H", "16e", 0.5094, 0.125, 0.125]], "relaxed_in": "r²SCAN+rVV10", "before_relaxation": {"source": "a calculated one from the Alexandria database", "space_group": "Fddd", "origin_choice": 2, "cell": {"a": 3.359, "b": 5.95, "c": 35.865}, "sites": [["Hg", "16g", 0.125, 0.125, 0.2917], ["H", "16e", 0.513, 0.125, 0.125]]}}, "notes_on_the_results": {"notes": ["The strongest bonds, judged by their lengths, form layers and separate H₂ groups, and the shortest contact between those is H–H at 2.48 Å. That joins two of one kind of part, and not parts of different kinds.", "The relaxed crystal is itself among the listed phases, one from Alexandria.", "No lower state came from starting with parallel spins.", "It has no gap, as the valence and conduction bands overlap, by at least 0.26 eV.", "With spin–orbit coupling it has no gap, as the valence and conduction bands overlap by at least 0.21 eV. Without it there is none, as they overlap by at least 0.26 eV. The two overlaps come from different k-points, so a change in them needn't all be the coupling's."]}, "run_times": {"relaxation_and_ground_state": ["The learned potential PET-MAD, first guess at the structure, which DFT may not use (8 atoms): 11 s on 4 vCPUs (AMD EPYC).", "Our DFT code, r²SCAN+rVV10 single point, 4 runs (8 atoms): from 11 s (180 k-points, light settings) to 19 s (180 k-points, spin-polarised, light settings) on 4 vCPUs (Intel Xeon), summing to 59 s.", "Our DFT code, r²SCAN+rVV10 relaxation, 2 runs (8 atoms): 10 s (576 k-points, 8 steps) and 33 s (675 k-points, 9 steps) on 16 vCPUs.", "Our DFT code, r²SCAN+rVV10 single point with band energies, 4 runs (8 atoms, 576 k-points): from 6 s (bands at 45 k-points) to 21 s (bands at 893 k-points) on 16 vCPUs, summing to 46 s.", "Our DFT code, r²SCAN+rVV10 single point with density of states (8 atoms, 135 k-points, 1,080-point k-mesh for the density of states): 8 s on 16 vCPUs (AMD EPYC).", "Our DFT code, r²SCAN+rVV10+SOC single point with density of states (8 atoms, 135 k-points, 1,080-point k-mesh for the density of states): 23 s on 16 vCPUs (Intel Xeon).", "Our DFT code, r²SCAN+rVV10+SOC single point with band energies (8 atoms, 135 k-points, bands at 12 k-points): 6 s on 16 vCPUs (AMD EPYC).", "Together these used 38 vCPU-minutes."]}}